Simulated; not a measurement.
{"formula": "FeNi15Sb4", "space_group": "P4/mmm", "property": "magnetocrystalline anisotropy and orbital moments", "method": {"name": "r²SCAN with spin–orbit coupling, in the projected form, by second variation, summed by tetrahedra", "program": "dft", "known_error": "On 20 ferromagnetic metals in our tests, given their measured structures and orders, it had the measured easy direction for 16 and the anisotropy constant within a factor of two for 10, but another order can reverse its sign. r²SCAN has no unique form for spins that can tilt. On 60 random magnets with small cells, in the DFT code but with smearing, older PAW data and coarser k-meshes, the spin–orbit part in its multicollinear form, which we trust less, differed from the projected form's by a median of 21%, and had the other sign for 6. In the projected form, second variation came within 10% of self-consistent runs for 56 of the 58 of those that had both."}, "notes": ["These values belong to the calculated collinear order, which may well not be the real one, and another order would have others.", "The anisotropy is for 0 K, and includes the dipolar energy. We haven't tested the orbital moments against measurements.", "An element's sites are numbered as they come in the structure.", "The remaining notes are on the crystal's structure and ground state.", "r²SCAN puts the magnetic metals Cr, Fe and Co too low in energy beside many of their compounds, so one that has been made can seem unstable, most of all where that element is among its competing phases.", "r²SCAN can give a metal moments that are too large, or that the real one lacks, and can choose the wrong order."], "caution": "The crystal's structure or ground state is in some doubt; see the notes after the results.", "structure": {"cell": {"a": 3.67, "c": 18.18}, "sites": [["Fe", "1a", 0, 0, 0], ["Ni", "1c", 0.5, 0.5, 0], ["Ni", "2e", 0, 0.5, 0.5], ["Ni", "2h", 0.5, 0.5, 0.1953], ["Ni", "2h", 0.5, 0.5, 0.3983], ["Ni", "4i", 0, 0.5, 0.0907], ["Ni", "4i", 0, 0.5, 0.2962], ["Sb", "2g", 0, 0, 0.1929], ["Sb", "2g", 0, 0, 0.3976]], "relaxed_in": "r²SCAN", "starting_structure": "a calculated one from the Alexandria database"}, "values": {"anisotropy_constant_MJ_per_m3": -0.19, "anisotropy_energy_meV_per_magnetic_atom": -0.047, "easy_plane_at_right_angles_to": "c", "direction_is_clear_of_the_k_point_error": true, "field_that_turns_it_out_of_the_plane_T": 1.4, "spin_magnetisation_T": 0.33, "orbital_moments_μB": {"spins along c": {"Fe": 0.052, "Ni1": 0.046, "Ni2": 0.007, "Ni3": 0.006, "Ni4": 0.004, "Ni5": 0.037, "Ni6": 0.008}, "spins along a": {"Fe": 0.052, "Ni1": 0.051, "Ni2": 0.005, "Ni3": 0.014, "Ni4": 0.008, "Ni5": 0.033, "Ni6": 0.006}}}, "ground_state": {"method": "r²SCAN", "program": "dft", "energy_above_hull_meV_per_atom": 41, "magnetic_order": "ferromagnetic", "kind_of_order_is_decided_in_this_method": false}, "notes_on_the_results": {"notes": ["Spin–orbit coupling is added to the collinear state by second variation. In r²SCAN the spin moments within atomic spheres are Fe 3.25, Ni1 0.80, Ni2 0.07, Ni3 0.16, Ni4 0.08, Ni5 0.55, Ni6 0.09 μB. The magnetic atoms are taken to be those of Fe, Ni1 and Ni5.", "The spins lie in the plane at right angles to c. Along c they cost 0.047 meV per magnetic atom more, so K = −0.185 MJ/m³, to within about 0.002 from the k-points and how they are summed.", "In meV per magnetic atom, the energy along a less that along c is made of −0.0242 from spin–orbit coupling in second variation with smearing, −0.0008 from removing the smearing and −0.0222 from the dipolar fields between the atoms (without a sample's shape). Half the change in each element's spin–orbit energy is Fe −0.0060, Ni −0.0291, Sb +0.0052. That splits what two elements cause together equally between them, and would add up to the first part if second order were exact.", "Orbital moments are means over a site's atoms, projected on orthogonalised (Löwdin) atomic orbitals, in second variation, and positive where parallel to the atom's spin.", "As a magnet it has no easy axis, and so no magnetic hardness.", "The dipolar part is summed over the spin density of the run without spin–orbit coupling. It leaves out each atom's field on itself, taking an atom to be all the points that lie nearest to it. With touching spheres as the atoms, it would be −0.0220 meV per magnetic atom, in place of −0.0222.", "In its projected form, r²SCAN sees the spin density only along the direction that is being tested, so a tilt of the spins away from that direction has no exchange field.", "The finest k-mesh has 1,296 points. The directions' energies are summed on it by tetrahedra, which have no smearing but converge more slowly with the k-mesh. The density, the spin and orbital moments and the elements' shares have a Gaussian smearing of 0.1 eV. The PAW data and the cutoff, of 561 eV, are the defaults of the DFT code.", "The remaining notes are on the crystal's structure and ground state.", "The magnetic order is undecided, since the lowest states are too close to rank with confidence."]}, "run_times": {"this_property": ["r²SCAN single point (20 atoms, 162 k-points, spin-polarised): 60 s on 8 vCPUs (Intel Xeon).", "NumPy and SciPy, dipolar sum over the spin density: 11 s on 8 vCPUs (Intel Xeon).", "r²SCAN single point with force-theorem magnetic anisotropy, continued from the converged state, 2 runs (20 atoms, 162 k-points, spin-polarised): 2.2 min and 6.6 min (1,296-point k-mesh for the non-self-consistent bands) on 8 vCPUs (Intel Xeon).", "Together these used 80 vCPU-minutes."]}}